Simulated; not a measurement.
{"material": "amorphous SiO₂/largely crystalline HfO₂ with an oxide layer of 50% Ca and 50% Po", "family": "dipole layers between amorphous silica and largely crystalline hafnia", "design": {"dopant": "Ca", "codopant": "Po", "share": 50}, "added_cations_1e14_per_cm2": {"Ca": 3.63, "Po": 3.63}, "method": "Learned potentials made this structure. NEP89 quenched the two films, and PET-MAD relaxed them, and then, with every mass set to 25 u, melted the middle of the stack at 5000 K, held it at 3200 K for 4.5 ps, cooled it to 1400 K in 9 ps and then to 100 K, and relaxed it. r²SCAN at 500 eV (PAW, Γ point, dipole correction) then relaxed it for up to 12 steps, towards 0.12 eV/Å. Atoms tagged 0 stayed where the potentials put them, and those tagged 2 moved as one body. The undoped stacks' and crystalline oxides' values were calculated beforehand in the DFT code, with the same PAW files. A threshold shift is the vacuum step of a blank, which is the same stack with a layer of HfO₂, less this stack's.", "check_against_measurements": "This method missed its check: for six elements, differences between mean shifts were 0.32 V off, where 0.25 was allowed and predicting no change gives 0.44. That supports a large change's direction, and not its size. The other quantities are unchecked. No measured shift was compared for Ca. No measured shift was compared for Po.", "limits": "There is no silicon channel, gate metal or fixed charge, and the layer was put at the interface by hand. The potentials have no explicit long-range electrostatics. PET-MAD's energies favour large dipoles more than r²SCAN's do, so it probably exaggerates differences between layers. The slab's free faces can set its gap. The melt's height is fixed by an assumed volume for each oxide, which the added thickness mostly repeats.", "note": "This is one small glass. Its step scatters from glass to glass by 0.6 to 1.2 V, depending on the layer, so only the mean of many is a prediction. A state's shares are as the DFT code divides it among the atoms, and another division would give other shares.", "zero_of_the_shifts": "The blank only adds HfO₂ to HfO₂, which should shift nothing, yet its vacuum step lies 0.26 ± 0.05 V from that of the stack with no layer, for an unknown cause. So the zero of these shifts is unsure by about that much, and those from the blank were mostly more negative than the measured ones.", "threshold_shift_of_all_cells_V": {"mean": -0.968, "standard_error": 0.074, "cells": 127, "mean_from_the_stack_with_no_layer": -0.707}, "r2SCAN": {"vacuum_step_hafnia_less_silica_eV": -0.979, "slab_gap_eV": 3.617, "highest_filled_state_shares": {"Si": 0.0, "O": 0.93, "Hf": 0.04, "Ca": 0.02, "Po": 0.0}, "lowest_empty_state_shares": {"Si": 0.01, "O": 0.47, "Hf": 0.03, "Ca": 0.03, "Po": 0.47}, "threshold_shift_V": -0.425, "largest_force_left_eV_per_angstrom": 0.104, "dopants": {"Ca": {"effective_coordination_number": 4.88, "oxygen_bond_angstrom": 2.36, "share_of_its_oxygens_on_Si": 0.33, "share_of_its_oxygens_on_Hf": 0.56}, "Po": {"effective_coordination_number": 3.57, "oxygen_bond_angstrom": 2.063, "share_of_its_oxygens_on_Si": 0.5, "share_of_its_oxygens_on_Hf": 0.21}}, "Si_O_Si_bridges": 41, "oxygens_on_one_Si": 14, "O_O_bonds": 0}, "structure_from_the_learned_potentials": {"cell_angstrom": [10.5, 10.5, 29.0], "elements": "Si O Si O O Si Si O Si O O O O Si O Si O O O O Si O Si O O Si Si Si O O O O Si O O Si O O O Si O O O Si O Si O O O O O O O Si Si O O O O O O O Si Si Si O Si O O Si O O O Hf O O O Hf Hf O Hf O O O O O O O O O O Hf O O O Hf O O O Hf O O O O O Hf O O O Hf O Hf O Hf Hf O Hf O O O O O Hf Hf O Hf Hf O O O Hf O Hf Hf O O Hf O O O Hf O Hf Hf O O Ca Po Ca O O O Po O O O O O Ca O O Ca Po Po", "tags": "00001100011011111111101000011110101011010100110101001100111000000000110012211121221212212221111111212211222122122122121112221111221221122122211111111111111111111111", "positions_angstrom": [[4.75, 7.036, 8.591], [2.42, 5.132, 5.845], [0.911, 1.338, 6.11], [9.968, 1.146, 5.341], [8.094, 1.197, 12.002], [7.742, 6.153, 8.998], [4.015, 5.354, 6.222], [6.361, 6.863, 8.801], [9.177, 10.267, 5.774], [0.195, 8.615, 9.969], [2.813, 1.424, 11.48], [8.077, 5.046, 7.943], [1.619, 5.389, 13.152], [4.088, 0.574, 10.965], [7.938, 5.366, 10.388], [0.4, 2.417, 16.746], [2.462, 4.822, 10.531], [8.527, 9.228, 11.174], [4.484, 0.829, 9.389], [2.439, 8.353, 9.191], [1.309, 4.711, 9.398], [4.184, 5.686, 7.831], [3.22, 8.157, 10.584], [8.884, 2.545, 8.056], [4.571, 6.675, 5.434], [6.017, 2.934, 6.198], [1.333, 4.062, 6.438], [6.712, 1.708, 11.292], [2.401, 7.269, 11.656], [3.606, 3.832, 16.352], [3.679, 9.524, 11.234], [9.097, 10.41, 7.414], [9.327, 5.14, 11.283], [2.568, 8.235, 5.454], [5.456, 0.806, 11.817], [8.727, 3.839, 7.082], [1.924, 10.143, 13.999], [6.983, 1.295, 9.727], [7.56, 3.459, 5.993], [9.291, 7.998, 10.459], [10.188, 4.301, 6.445], [6.328, 3.23, 11.513], [1.618, 2.688, 5.604], [0.97, 7.788, 8.806], [0.91, 6.194, 8.871], [9.239, 0.252, 11.311], [4.386, 8.223, 7.53], [0.002, 0.068, 12.252], [6.209, 0.022, 7.449], [9.692, 0.799, 9.855], [0.701, 8.116, 7.272], [10.209, 9.089, 5.253], [10.43, 4.357, 10.303], [2.68, 5.599, 11.997], [6.171, 10.5, 5.819], [0.667, 1.459, 7.709], [8.736, 7.427, 9.063], [4.206, 5.403, 12.461], [4.442, 7.221, 10.146], [5.818, 1.536, 5.358], [7.659, 10.104, 5.244], [1.819, 3.884, 7.96], [4.148, 8.184, 5.908], [5.887, 1.155, 8.559], [1.2, 8.951, 5.968], [4.926, 4.071, 5.805], [9.696, 1.158, 8.3], [5.078, 9.391, 5.318], [9.707, 6.788, 11.485], [3.997, 2.426, 15.558], [1.77, 10.483, 5.979], [5.759, 2.565, 7.768], [9.415, 9.326, 17.819], [4.37, 2.474, 23.332], [0.37, 9.478, 21.744], [6.875, 4.259, 20.069], [0.532, 3.349, 15.49], [5.515, 9.371, 19.615], [7.036, 7.724, 22.229], [8.132, 0.968, 16.029], [4.373, 5.973, 23.331], [3.227, 0.725, 23.754], [9.757, 8.209, 14.474], [5.669, 7.723, 23.702], [1.511, 2.757, 17.988], [0.372, 5.976, 21.743], [5.62, 9.477, 21.745], [6.842, 5.936, 18.126], [0.417, 4.224, 23.698], [8.146, 2.474, 21.94], [8.148, 5.974, 21.938], [3.038, 4.206, 18.402], [6.848, 7.71, 20.037], [2.303, 7.525, 16.251], [4.036, 9.795, 18.379], [5.445, 6.029, 19.596], [1.546, 0.777, 19.997], [1.564, 9.346, 18.123], [8.476, 4.224, 23.751], [0.219, 5.954, 19.605], [5.618, 2.475, 21.745], [3.228, 7.725, 23.753], [7.508, 7.656, 16.308], [1.658, 5.772, 18.156], [0.367, 2.473, 21.741], [9.622, 2.473, 23.328], [3.226, 4.225, 23.756], [6.923, 9.526, 18.187], [5.668, 4.223, 23.701], [9.625, 9.473, 23.332], [6.402, 0.708, 20.141], [9.621, 5.973, 23.329], [0.42, 0.725, 23.701], [8.144, 4.274, 18.325], [1.785, 4.224, 22.228], [2.898, 9.475, 21.941], [2.632, 0.69, 18.033], [5.621, 5.974, 21.744], [3.91, 2.159, 18.764], [9.549, 7.743, 19.84], [1.606, 4.15, 20.118], [8.479, 0.726, 23.756], [4.372, 9.475, 23.33], [7.035, 0.724, 22.23], [9.577, 2.639, 17.741], [0.158, 9.453, 19.559], [8.15, 7.705, 18.315], [1.552, 7.649, 20.019], [2.896, 2.475, 21.943], [2.899, 5.973, 21.942], [5.621, 2.563, 19.679], [5.668, 0.726, 23.703], [1.785, 0.724, 22.226], [2.783, 7.592, 18.177], [9.483, 0.755, 19.598], [8.147, 9.475, 21.948], [1.787, 7.724, 22.227], [4.381, 4.321, 19.874], [8.478, 7.722, 23.755], [0.419, 7.726, 23.7], [7.034, 4.224, 22.227], [9.56, 4.169, 19.835], [8.151, 0.641, 17.989], [0.212, 2.489, 19.668], [3.35, 1.151, 16.281], [9.364, 5.979, 18.037], [5.977, 5.804, 15.983], [6.324, 5.137, 12.402], [1.777, 5.306, 15.362], [6.796, 6.968, 13.831], [7.66, 4.14, 16.297], [8.706, 4.52, 12.603], [7.778, 8.562, 14.553], [0.715, 0.846, 16.699], [6.058, 4.306, 14.193], [7.063, 2.408, 18.288], [5.611, 2.106, 15.614], [3.402, 2.45, 14.043], [0.79, 8.468, 12.834], [4.196, 5.956, 17.888], [4.306, 7.684, 19.738], [0.752, 9.23, 15.987], [1.708, 1.478, 13.266], [7.431, 2.682, 14.934]]}, "structure_after_r2SCAN": {"cell_angstrom": [10.5, 10.5, 29.0], "elements": "Si O Si O O Si Si O Si O O O O Si O Si O O O O Si O Si O O Si Si Si O O O O Si O O Si O O O Si O O O Si O Si O O O O O O O Si Si O O O O O O O Si Si Si O Si O O Si O O O Hf O O O Hf Hf O Hf O O O O O O O O O O Hf O O O Hf O O O Hf O O O O O Hf O O O Hf O Hf O Hf Hf O Hf O O O O O Hf Hf O Hf Hf O O O Hf O Hf Hf O O Hf O O O Hf O Hf Hf O O Ca Po Ca O O O Po O O O O O Ca O O Ca Po Po", "tags": "00001100011011111111101000011110101011010100110101001100111000000000110012211121221212212221111111212211222122122122121112221111221221122122211111111111111111111111", "positions_angstrom": [[4.75, 7.036, 8.591], [2.42, 5.132, 5.845], [0.911, 1.338, 6.11], [9.968, 1.146, 5.341], [8.094, 1.152, 12.012], [7.739, 6.148, 9.01], [4.015, 5.354, 6.222], [6.361, 6.863, 8.801], [9.177, 10.267, 5.774], [0.215, 8.606, 9.987], [2.883, 1.426, 11.473], [8.077, 5.046, 7.943], [1.819, 4.997, 13.152], [4.09, 0.51, 10.947], [7.952, 5.346, 10.394], [0.885, 1.955, 16.768], [2.53, 4.802, 10.478], [8.644, 9.198, 11.289], [4.496, 0.779, 9.373], [2.456, 8.259, 9.223], [1.344, 4.711, 9.381], [4.184, 5.686, 7.831], [3.222, 8.057, 10.632], [8.884, 2.545, 8.056], [4.571, 6.675, 5.434], [6.017, 2.934, 6.198], [1.333, 4.062, 6.438], [6.711, 1.606, 11.276], [2.446, 7.141, 11.727], [4.008, 3.436, 16.356], [3.58, 9.478, 11.243], [9.097, 10.41, 7.414], [9.375, 5.088, 11.243], [2.568, 8.235, 5.454], [5.49, 0.653, 11.775], [8.727, 3.839, 7.082], [2.054, 10.123, 13.986], [7.005, 1.247, 9.706], [7.56, 3.459, 5.993], [9.323, 7.965, 10.5], [10.188, 4.301, 6.445], [6.316, 3.126, 11.479], [1.618, 2.688, 5.604], [0.97, 7.788, 8.806], [0.896, 6.189, 8.864], [9.291, 0.264, 11.338], [4.386, 8.223, 7.53], [0.058, 0.214, 12.28], [6.209, 0.022, 7.449], [9.687, 0.774, 9.852], [0.701, 8.116, 7.272], [10.209, 9.089, 5.253], [10.469, 4.327, 10.259], [2.802, 5.451, 11.999], [6.171, 10.5, 5.819], [0.667, 1.459, 7.709], [8.724, 7.434, 9.108], [4.348, 5.328, 12.43], [4.478, 7.2, 10.159], [5.818, 1.536, 5.358], [7.659, 10.104, 5.244], [1.819, 3.884, 7.96], [4.148, 8.184, 5.908], [5.887, 1.155, 8.559], [1.2, 8.951, 5.968], [4.926, 4.071, 5.805], [9.696, 1.158, 8.3], [5.078, 9.391, 5.318], [9.758, 6.724, 11.472], [4.353, 2.052, 15.527], [1.77, 10.483, 5.979], [5.759, 2.565, 7.768], [9.93, 8.9, 17.819], [4.91, 2.034, 23.32], [0.91, 9.038, 21.732], [7.397, 3.817, 20.056], [1.061, 2.782, 15.43], [6.065, 8.959, 19.601], [7.576, 7.284, 22.218], [8.532, 0.626, 16.003], [4.912, 5.533, 23.319], [3.767, 0.285, 23.742], [10.084, 8.103, 14.404], [6.209, 7.283, 23.69], [1.994, 2.353, 17.978], [0.912, 5.536, 21.732], [6.16, 9.037, 21.734], [7.357, 5.52, 18.136], [0.957, 3.784, 23.687], [8.686, 2.034, 21.929], [8.688, 5.535, 21.927], [3.548, 3.773, 18.413], [7.38, 7.287, 20.033], [2.815, 7.094, 16.23], [4.608, 9.506, 18.414], [5.964, 5.606, 19.598], [2.066, 0.35, 19.976], [2.123, 8.893, 18.115], [9.016, 3.785, 23.74], [0.733, 5.519, 19.606], [6.157, 2.036, 21.733], [3.768, 7.285, 23.741], [8.094, 7.179, 16.303], [2.145, 5.334, 18.127], [0.907, 2.033, 21.729], [10.162, 2.033, 23.316], [3.766, 3.785, 23.745], [7.433, 9.09, 18.13], [6.208, 3.784, 23.689], [10.164, 9.034, 23.32], [6.978, 0.28, 20.111], [10.161, 5.533, 23.317], [0.96, 0.286, 23.689], [8.642, 3.852, 18.322], [2.325, 3.785, 22.216], [3.438, 9.036, 21.93], [3.142, 0.276, 18.046], [6.16, 5.534, 21.732], [4.417, 1.772, 18.731], [10.09, 7.319, 19.833], [2.131, 3.718, 20.104], [9.018, 0.286, 23.744], [4.912, 9.035, 23.319], [7.575, 0.285, 22.218], [10.059, 2.269, 17.708], [0.689, 9.038, 19.532], [8.682, 7.273, 18.324], [2.085, 7.192, 20.004], [3.435, 2.035, 21.931], [3.439, 5.534, 21.93], [6.136, 2.133, 19.67], [6.208, 0.286, 23.691], [2.324, 0.284, 22.215], [3.271, 7.112, 18.165], [9.999, 0.346, 19.57], [8.687, 9.035, 21.936], [2.327, 7.285, 22.216], [4.909, 3.895, 19.878], [9.018, 7.282, 23.744], [0.959, 7.286, 23.688], [7.574, 3.785, 22.216], [10.069, 3.735, 19.838], [8.651, 0.22, 17.97], [0.712, 2.067, 19.671], [3.707, 0.762, 16.231], [9.879, 5.542, 18.04], [6.448, 5.462, 16.026], [6.48, 4.945, 12.492], [2.263, 4.937, 15.335], [7.107, 6.778, 13.849], [8.081, 3.748, 16.291], [8.8, 4.393, 12.544], [8.118, 8.286, 14.668], [1.114, 0.378, 16.85], [6.355, 4.016, 14.242], [7.553, 1.986, 18.263], [5.964, 1.694, 15.54], [3.724, 2.198, 14.033], [0.907, 8.67, 12.698], [4.706, 5.503, 17.884], [4.838, 7.28, 19.657], [1.258, 8.842, 15.95], [1.907, 1.492, 13.336], [7.771, 2.314, 14.953]]}, "run_times": ["melt and quench of 2 cells with the learned potential PET-MAD, 64 runs (164 atoms): 1,978 to 8,835 s each on 4 vCPUs (AMD EPYC, Intel Xeon).", "r²SCAN relaxation, 127 runs (164 atoms): 495 to 2,556 s each on 16 vCPUs (AMD EPYC, Intel Xeon).", "HSE06 single point, 4 runs (164 atoms): 1,406 to 2,789 s each on 16 vCPUs (Intel Xeon)."]}